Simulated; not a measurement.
{"series": "S at the asymmetric 70° boundary (10 -6 -4 1)/(8 -6 -2 -9) of Ru (hcp)", "what_changes": "the coverage", "about": "These values are gathered from the members' own records, and the series may have further members that aren't given here. A pair of members is compared in the methods that have both. The methods disagree on it if two put it in opposite orders, each by more than any stated margin, and it's otherwise too close to tell if one is within that margin. Signs are counted likewise. A percentage is null where the mean size is within the margin. Agreement between methods doesn't show that they're right.", "quantities": [{"quantity": "the added specific resistance at 300 K, in fΩ m²", "methods_and_checks": ["Plane-wave DFT, of one flat boundary in a small repeat, which r²SCAN relaxed from learned potentials' proposals. Clean, it has about 0.76 fΩ m² in r²SCAN. A resistance is from the Landauer transmission, and leaves out the perfect crystals' ballistic one. We found no usable measurement of what a known amount of an impurity adds to a boundary's resistance. On elemental metals' clean boundaries this method missed its lab check, as in earlier studies, since real polycrystals resisted up to several times as much. These energies haven't been compared with measurements."], "members": [{"member": "1.99 per nm²", "note": "The host has changed its form, which the added resistance includes. With the guests taken out again, r²SCAN relaxes it to 0.50 eV a repeat above the clean form, where it has 0.733 fΩ m² against the clean form's 0.76.", "r²SCAN": 0.031, "PBEsol": 0.03, "LAK": 0.033}, {"member": "3.97 per nm²", "note": "The host has changed its form, which the added resistance includes. With the guests taken out again, r²SCAN relaxes it to 1.39 eV a repeat above the clean form, where it has 0.786 fΩ m² against the clean form's 0.76. Fewer than two of the independent searches ended on a form that r²SCAN puts within 0.03 J/m² of this one, so a lower one may well exist.", "r²SCAN": 0.09, "PBEsol": 0.089, "LAK": 0.091}, {"member": "7.94 per nm²", "note": "The host has changed its form, which the added resistance includes. With the guests taken out again, r²SCAN relaxes it to 2.14 eV a repeat above the clean form, where it has 0.882 fΩ m² against the clean form's 0.76. Fewer than two of the independent searches ended on a form that r²SCAN puts within 0.03 J/m² of this one, so a lower one may well exist.", "r²SCAN": 0.379, "PBEsol": 0.367, "LAK": 0.394}], "agreement": {"margin": 0.01, "all methods": {"on_each_member's_sign": {"agree": 3, "disagree": 0}, "on_each_pair's_order": {"agree": 3, "disagree": 0}}, "PBEsol against r²SCAN": {"on_each_member's_sign": {"agree": 3, "disagree": 0}, "on_each_pair's_order": {"agree": 3, "disagree": 0}, "mean_difference": -0.00467, "mean_absolute_difference_as_percent_of_the_mean_size": 2.8, "mean_absolute_difference_in_changes_between_members_as_percent_of_their_mean_size": 3.2}, "LAK against r²SCAN": {"on_each_member's_sign": {"agree": 3, "disagree": 0}, "on_each_pair's_order": {"agree": 3, "disagree": 0}, "mean_difference": 0.006, "mean_absolute_difference_as_percent_of_the_mean_size": 3.6, "mean_absolute_difference_in_changes_between_members_as_percent_of_their_mean_size": 4.0}}}, {"quantity": "the segregation energy from the bulk, in eV for each guest, which favours the boundary if negative", "methods_and_checks": ["Plane-wave DFT, of one flat boundary in a small repeat, which r²SCAN relaxed from learned potentials' proposals. Clean, it has about 0.76 fΩ m² in r²SCAN. A resistance is from the Landauer transmission, and leaves out the perfect crystals' ballistic one. We found no usable measurement of what a known amount of an impurity adds to a boundary's resistance. On elemental metals' clean boundaries this method missed its lab check, as in earlier studies, since real polycrystals resisted up to several times as much. These energies haven't been compared with measurements."], "members": [{"member": "1.99 per nm²", "note": "The host has changed its form, which the added resistance includes. With the guests taken out again, r²SCAN relaxes it to 0.50 eV a repeat above the clean form, where it has 0.733 fΩ m² against the clean form's 0.76.", "r²SCAN": -3.22, "PBEsol": -3.21, "RPBE": -2.96}, {"member": "3.97 per nm²", "note": "The host has changed its form, which the added resistance includes. With the guests taken out again, r²SCAN relaxes it to 1.39 eV a repeat above the clean form, where it has 0.786 fΩ m² against the clean form's 0.76. Fewer than two of the independent searches ended on a form that r²SCAN puts within 0.03 J/m² of this one, so a lower one may well exist.", "r²SCAN": -3.23, "PBEsol": -3.21, "RPBE": -2.97}, {"member": "7.94 per nm²", "note": "The host has changed its form, which the added resistance includes. With the guests taken out again, r²SCAN relaxes it to 2.14 eV a repeat above the clean form, where it has 0.882 fΩ m² against the clean form's 0.76. Fewer than two of the independent searches ended on a form that r²SCAN puts within 0.03 J/m² of this one, so a lower one may well exist.", "r²SCAN": -2.98, "PBEsol": -2.92, "RPBE": -2.74}], "agreement": {"margin": 0.1, "all methods": {"on_each_member's_sign": {"agree": 3, "disagree": 0}, "on_each_pair's_order": {"agree": 2, "disagree": 0, "too_close_to_tell": 1}}, "PBEsol against r²SCAN": {"on_each_member's_sign": {"agree": 3, "disagree": 0}, "on_each_pair's_order": {"agree": 2, "disagree": 0, "too_close_to_tell": 1}, "mean_difference": 0.03, "mean_absolute_difference_as_percent_of_the_mean_size": 1.0, "mean_absolute_difference_in_changes_between_members_as_percent_of_their_mean_size": 20.0}, "RPBE against r²SCAN": {"on_each_member's_sign": {"agree": 3, "disagree": 0}, "on_each_pair's_order": {"agree": 2, "disagree": 0, "too_close_to_tell": 1}, "mean_difference": 0.253, "mean_absolute_difference_as_percent_of_the_mean_size": 8.1, "mean_absolute_difference_in_changes_between_members_as_percent_of_their_mean_size": 8.0}}}]}